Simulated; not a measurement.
{"formula": "In7Al", "space_group": "Fm-3m", "property": "electric field gradients and quadrupole couplings", "method": {"name": "r²SCAN", "program": "dft", "known_error": "In our tests on 74 crystals, 83 quadrupole couplings of various elements lay typically 10% from the measured ones, and within 25% four times in five, though small ones can be far off."}, "notes": ["The gradients are for atoms at rest. Vzz is the tensor's principal value of largest size. A coupling is the size of eQVzz/h, for the isotope's tabulated quadrupole moment Q (Stone, IAEA, INDC(NDS)-0833, 2021). A site's number counts its element's sites in the structure's order.", "Spin–orbit coupling is left out, which can move the gradients at and beside In. In our tests it moved some heavy elements' by next to nothing, and Bi's in Bi₂Se₃ by over half."], "caution": "Some of these results are doubtful; see the notes after them.", "values": {"sites": {"In1": {"Vzz_1e21_V_per_m2": 0.0}, "In2": {"Vzz_1e21_V_per_m2": -0.82, "asymmetry": 0.13, "Vzz_axis": "along ⟨110⟩ (towards a neighbouring Al)", "isotope": "115In", "quadrupole_coupling_size_MHz": 15.3, "highest_NQR_line_MHz": 2.55}, "Al": {"Vzz_1e21_V_per_m2": 0.0}}}, "structure": {"cell": {"a": 9.294}, "sites": [["In", "4a", 0, 0, 0], ["In", "24d", 0, 0.25, 0.25], ["Al", "4b", 0.5, 0.5, 0.5]], "relaxed_in": "r²SCAN", "starting_structure": "a calculated one from the Alexandria database"}, "ground_state": {"method": "r²SCAN", "program": "dft", "energy_above_hull_meV_per_atom": 72, "magnetic_order": "none"}, "notes_on_the_results": {"notes": ["By Löwdin's projections, In2's p orbital along the axis of Vzz holds 0.59 electrons, and the two across it 0.57 each on average. These counts move charge from anions to cations, so they compare only between sites with like neighbours, and to about 0.03 electron. In our tests an imbalance of under 0.2 electron followed the gradient poorly."]}, "run_times": {"this_property": ["r²SCAN single point with electric field gradients, 2 runs (8 atoms): 9 s (1,024 k-points) and 14 s (2,000 k-points) on 4 vCPUs (AMD EPYC).", "r²SCAN single point (8 atoms, 432 k-points): 7 s on 4 vCPUs (AMD EPYC).", "Together these used 2.0 vCPU-minutes."]}}